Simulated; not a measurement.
{"formula": "La2Cu2O5", "space_group": "C2/m", "property": "electric field gradients and quadrupole couplings", "method": {"name": "r²SCAN+U (U = 3 eV on Cu)", "program": "dft", "known_error": "In our tests on 74 crystals, none a known magnet or with a U, 83 quadrupole couplings lay typically 10% from the measured ones, but small ones can be far off, and in four salts with nearly degenerate d orbitals Fe's Mössbauer splittings were mostly 1.6 to 3 times too large."}, "notes": ["The gradients are for atoms at rest. Vzz is the tensor's principal value of largest size. A coupling is the size of eQVzz/h, for the isotope's tabulated quadrupole moment Q (Stone, IAEA, INDC(NDS)-0833, 2021). A site's number counts its element's sites in the structure's order.", "The gradients are those of the magnetic state, whose order, uneven filling of the orbitals or slight distortion can give a site a gradient or an asymmetry that the structure's symmetry forbids. Where it makes a site's atoms differ, the largest is given. An NQR line leaves out the hyperfine field of that order, which would split it.", "The remaining notes are on the crystal's structure and ground state.", "In our tests on ten oxides and oxychlorides of divalent Cu, the gap in r²SCAN with a U missed measured ones by 0.4 eV on average, and was from 1.0 too narrow to 0.4 too wide.", "r²SCAN+U can choose the wrong magnetic order, or give one to a crystal that really has none."], "caution": "Some of these results are doubtful; see the notes after them.", "structure": {"cell": {"a": 13.112, "b": 4.036, "c": 5.128, "beta": 110.8}, "sites": [["La", "4i", 0.3814, 0, 0.6783], ["Cu", "4i", 0.0969, 0, 0.795], ["O", "2a", 0, 0, 0], ["O", "4i", 0.185, 0, 0.5752], ["O", "4i", 0.412, 0, 0.2066]], "relaxed_in": "r²SCAN+U (U = 3 eV on Cu)", "starting_structure": "a calculated one from the Alexandria database"}, "values": {"sites": {"La": {"Vzz_1e21_V_per_m2": -7.88, "asymmetry": 0.71, "isotope": "139La", "quadrupole_coupling_size_MHz": 39.3, "highest_NQR_line_MHz": 7.96}, "Cu": {"Vzz_1e21_V_per_m2": 4.03, "asymmetry": 0.88, "Vzz_axis": "along b (towards a neighbouring O)", "isotope": "63Cu", "quadrupole_coupling_size_MHz": 21.5, "highest_NQR_line_MHz": 12.0}, "O1": {"Vzz_1e21_V_per_m2": 10.7, "asymmetry": 0.41, "isotope": "17O", "quadrupole_coupling_size_MHz": 6.62, "highest_NQR_line_MHz": 1.93}, "O2": {"Vzz_1e21_V_per_m2": 6.49, "asymmetry": 0.38, "isotope": "17O", "quadrupole_coupling_size_MHz": 4.02, "highest_NQR_line_MHz": 1.17}, "O3": {"Vzz_1e21_V_per_m2": 11.1, "asymmetry": 0.29, "isotope": "17O", "quadrupole_coupling_size_MHz": 6.89, "highest_NQR_line_MHz": 2.03}}}, "ground_state": {"method": "r²SCAN+U", "program": "dft", "energy_above_hull_meV_per_atom": 33, "magnetic_order": "antiferromagnetic"}, "notes_on_the_results": {"notes": ["By Löwdin's projections, Cu's d orbitals hold 9.34 electrons, and dxy + dx²−y² − (dxz + dyz)/2 − dz² is +0.21, with z along the axis of Vzz. These counts move charge from anions to cations, so they compare only between sites with like neighbours, and to about 0.03 electron. A positive imbalance makes Vzz more positive, but uneven p orbitals, which aren't counted, often outweigh it.", "Where the asymmetry is near 1, Vzz's sign and axis say little.", "The remaining notes are on the crystal's structure and ground state.", "Another structure of this formula, a measured one (COD 2005541) in space group Pbam, lies 15 meV per atom below the crystal.", "The electrons with a U may settle in several states, and this is the lowest that a search found in this cell."]}, "run_times": {"this_property": ["r²SCAN+U single point with electric field gradients (18 atoms, 160 k-points, spin-polarised): 29 s on 16 vCPUs (AMD EPYC).", "r²SCAN+U single point (18 atoms, 160 k-points, spin-polarised): 38 s on 16 vCPUs (AMD EPYC).", "Together these used 18 vCPU-minutes."]}}